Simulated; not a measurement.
{"material": "ScIr on H-terminated diamond(110)", "family": "contacts to diamond", "design": {"semiconductor": "diamond", "face": "(110)", "contact": "ScIr", "termination": "H"}, "name": "ScIr on H-terminated diamond(110)", "semiconductor": "diamond", "semiconductor_face": "(110)", "contact": "ScIr", "contact_structure": "relaxed from COD 1537629", "contact_space_group": "Pm-3m", "spin": "none, so any magnetic order is left out", "terminating_element": "H", "segregated_element": null, "method": "Periodic cells of alternating semiconductor and contact, each with two interfaces and its own orientation of the contact, which takes the strain. The learned potential PET-MAD chose each cell's endings and arrangement. Our DFT code then relaxed all but the semiconductor's middle in r²SCAN (PAW, 480 eV). A barrier joins r²SCAN's Fermi level to the bulk's HSE06 band edges through the electrostatic potential in that middle, with spin–orbit coupling in the valence edge. It and the interface energy are means of the cell's two interfaces. The interface energy is against the bulk semiconductor and the strained contact, whose strain energy is the learned potential's, at the chemical potentials given, which are in the middle of any range that is left free, and against the pure element for any added atoms. That with no reservoir has each cell at the potentials that favour it least, of those that the two crystals allow. A relaxation has settled once its forces are under 0.12 eV/Å and the next step promises under 0.03 eV, or once they are under 0.35 eV/Å and two steps have gained under 0.03 eV.", "check_against_measurements": {"summary": "This method failed its comparison with measurements on such contacts. Against published hole barriers of 38 contacts on bare or terminated diamond, it was 0.62 eV off (root mean square), and 0.31 eV too high on average. The difference between two contacts or terminations was 0.66 eV off, which ties with the 0.67 eV of predicting none. Compounds and interface energies are unchecked. That comparison came before terminated faces were made to keep their order, and a rerun of most of those cases was no better. The calculated gap is 5.30 eV, against a measured 5.47 (as quoted by Baumann and Nemanich, Journal of Applied Physics 83, 2072, 1998). So these values are this method's, and aren't known to be a real contact's.", "properties": {}}, "notes": ["every interface is clean and at 0 K; the search lets the outer 3 to 4 Å of each crystal mix, which for a reactive metal can take up most or all of the contact, as that may be only 11 Å thick", "the search is short and can miss the lowest arrangement, and the barriers have no image lowering or band bending", "the k-mesh is shifted to leave out the zone's centre, so states at a band's very edge aren't sampled; a negative barrier means that the Fermi level lies in the band, and its size is rough", "VASP supplied the band edges' small steps from the k-mesh to the true extrema, and the spin–orbit shift", "each face has one terminating atom for each of its outer atoms, and the search favoured arrangements that keep that layer on it under the contact"], "caution": "Some of these results are doubtful; see the notes after them.", "electron_barrier_eV": 4.71, "hole_barrier_eV": 0.59, "hse06_band_gap_eV": 5.3, "interface_energy_J_per_m2": 0.98, "interface_energy_with_no_reservoir_J_per_m2": 1.4, "values_are": "means over the cells", "cells_without_a_result": 0, "barrier_standard_error_eV": 0.23, "barrier_standard_error_is": "from these cells' scatter", "chemical_potentials_against_the_elements_eV": {"C": 0.0, "Sc": -1.14, "Ir": -1.14}, "cells": [{"contact_face": "(100)", "contact_strains_percent": [5.2, -0.9], "area_angstrom2": 53.8, "formula": "C156H24Ir20Sc25", "electron_barrier_eV": 4.48, "hole_barrier_eV": 0.82, "interface_energy_J_per_m2": 0.87, "rough_electron_barriers_at_the_semiconductors_upper_and_lower_faces_from_the_field_in_its_middle_eV": [4.79, 4.17], "k_mesh": [4, 4, 1], "largest_force_eV_per_angstrom": 0.198, "relaxation_settled": true, "thickest_mixed_layer_angstrom": 0.0, "contact_atoms": 45, "contact_atoms_over_3.6_angstrom_from_the_semiconductors": 45, "structure_from_the_learned_potential": {"lattice_angstrom": [[0.0, 7.121, 0.0], [-7.553, 0.0, 0.0], [-1.761, -2.054, 36.736]], "species": ["Sc", "Sc", "Sc", "Sc", "Sc", "Ir", "Ir", "Ir", "Ir", "Ir", "Sc", "Sc", "Sc", "Sc", "Sc", "H", "H", "H", "H", "H", "H", "H", "H", "H", "H", "H", "H", "C", "C", "C", "C", "C", "C", "C", "C", "C", "C", "C", "C", "C", "C", "C", "C", "C", "C", "C", "C", "C", "C", "C", "C", "C", "C", "C", "C", "C", "C", "C", "C", "C", "C", "C", "C", "C", "C", "C", "C", "C", "C", "C", "C", "C", "C", "C", "C", "C", "C", "C", "C", "C", "C", "C", "C", "C", "C", "C", "C", "C", "C", "C", "C", "C", "C", "C", "C", "C", "C", "C", "C", "C", "C", "C", "C", "C", "C", "C", "C", "C", "C", "C", "C", "C", "C", "C", "C", "C", "C", "C", "C", "C", "C", "C", "C", "C", "C", "C", "C", "C", "C", "C", "C", "C", "C", "C", "C", "C", "C", "C", "C", "C", "C", "C", "C", "C", "C", "C", "C", "C", "C", "C", "C", "C", "C", "C", "C", "C", "C", "C", "C", "C", "C", "C", "C", "C", "C", "C", "C", "C", "C", "C", "C", "C", "C", "C", "C", "C", "C", "C", "C", "C", "C", "C", "C", "H", "H", "H", "H", "H", "H", "H", "H", "H", "H", "H", "H", "Sc", "Sc", "Sc", "Sc", "Sc", "Ir", "Ir", "Ir", "Ir", "Ir", "Sc", "Sc", "Sc", "Sc", "Sc", "Ir", "Ir", "Ir", "Ir", "Ir", "Sc", "Sc", "Sc", "Sc", "Sc", "Ir", "Ir", "Ir", "Ir", "Ir"], "cartesian_positions_angstrom": [[-6.648, 3.558, -14.038], [-5.138, 0.709, -14.038], [-3.627, 4.982, -14.038], [-2.116, 2.134, -14.036], [-0.606, 6.406, -14.037], [-7.406, 1.42, -12.333], [-5.898, 5.693, -12.333], [-4.386, 2.841, -12.331], [-2.874, -0.004, -12.33], [-1.362, 4.268, -12.33], [-6.65, 3.555, -10.916], [-5.138, 0.701, -10.913], [-3.629, 4.974, -10.918], [-0.61, 6.408, -10.912], [-2.117, 2.131, -10.908], [-1.257, 4.769, -7.816], [-5.034, 6.807, -7.806], [-6.295, 1.21, -7.807], [-0.006, 3.251, -7.809], [-6.294, 4.769, -7.818], [-3.772, 1.206, -7.814], [-2.521, 6.806, -7.816], [-5.032, 3.246, -7.813], [-7.547, 6.81, -7.814], [-2.519, 3.246, -7.807], [-1.26, 1.197, -7.812], [-3.773, 4.762, -7.802], [-1.256, 5.36, -6.892], [-5.037, 6.21, -6.886], [-7.552, 6.213, -6.892], [-0.004, 2.651, -6.889], [-2.518, 2.651, -6.884], [-6.296, 5.36, -6.894], [-3.775, 1.798, -6.891], [-6.295, 1.805, -6.884], [-2.516, 6.213, -6.893], [-5.033, 2.652, -6.891], [-3.776, 5.365, -6.884], [-1.262, 1.798, -6.893], [-1.259, 4.447, -5.662], [-3.775, 0.888, -5.662], [-3.779, 4.446, -5.66], [-2.519, 3.567, -5.66], [-5.034, 0.004, -5.661], [0.002, 3.567, -5.664], [-1.261, 0.888, -5.664], [-6.295, 0.885, -5.662], [-6.293, 4.452, -5.662], [-7.556, 0.005, -5.665], [-5.038, 3.565, -5.664], [-2.518, 0.003, -5.664], [-6.295, 1.781, -4.404], [-1.258, 1.78, -4.404], [-3.777, 1.781, -4.404], [-5.035, 6.232, -4.404], [-1.26, 5.342, -4.406], [-7.554, 2.672, -4.406], [-0.002, 6.234, -4.405], [-6.295, 5.343, -4.403], [-3.777, 5.341, -4.404], [-5.036, 2.672, -4.406], [-2.519, 6.232, -4.405], [-2.518, 2.67, -4.405], [0.0, 0.0, -3.147], [-1.259, 4.451, -3.147], [0.0, 3.561, -3.147], [-1.259, 0.89, -3.147], [-5.036, 0.0, -3.147], [-6.294, 4.451, -3.147], [-5.036, 3.561, -3.147], [-6.294, 0.89, -3.147], [-2.518, 0.0, -3.147], [-3.777, 4.451, -3.147], [-2.518, 3.561, -3.147], [-3.777, 0.89, -3.147], [-6.294, 1.78, -1.888], [0.0, 6.231, -1.888], [-6.294, 5.341, -1.888], [0.0, 2.67, -1.888], [-3.777, 1.78, -1.888], [-5.036, 6.231, -1.888], [-3.777, 5.341, -1.888], [-5.036, 2.67, -1.888], [-1.259, 1.78, -1.888], [-2.518, 6.231, -1.888], [-1.259, 5.341, -1.888], [-2.518, 2.67, -1.888], [-5.036, 3.561, -0.629], [-6.294, 0.89, -0.629], [-5.036, 0.0, -0.629], [-6.294, 4.451, -0.629], [-2.518, 3.561, -0.629], [-3.777, 0.89, -0.629], [-2.518, 0.0, -0.629], [-3.777, 4.451, -0.629], [0.0, 3.561, -0.629], [-1.259, 0.89, -0.629], [0.0, 0.0, -0.629], [-1.259, 4.451, -0.629], [-3.777, 5.341, 0.629], [-5.036, 2.67, 0.629], [-3.777, 1.78, 0.629], [-5.036, 6.231, 0.629], [-1.259, 5.341, 0.629], [-2.518, 2.67, 0.629], [-1.259, 1.78, 0.629], [-2.518, 6.231, 0.629], [-6.294, 5.341, 0.629], [-7.553, 2.67, 0.629], [-6.294, 1.78, 0.629], [-7.553, 6.231, 0.629], [-2.518, 0.0, 1.888], [-3.777, 4.451, 1.888], [-2.518, 3.561, 1.888], [-3.777, 0.89, 1.888], [0.0, 0.0, 1.888], [-1.259, 4.451, 1.888], [0.0, 3.561, 1.888], [-1.259, 0.89, 1.888], [-5.036, 0.0, 1.888], [-6.294, 4.451, 1.888], [-5.036, 3.561, 1.888], [-6.294, 0.89, 1.888], [-1.259, 1.78, 3.147], [-2.518, 6.231, 3.147], [-1.259, 5.341, 3.147], [-2.518, 2.67, 3.147], [-6.294, 1.78, 3.147], [-7.553, 6.231, 3.147], [-6.294, 5.341, 3.147], [-7.553, 2.67, 3.147], [-3.777, 1.78, 3.147], [-5.036, 6.231, 3.147], [-3.777, 5.341, 3.147], [-5.036, 2.67, 3.147], [-5.035, 0.0, 4.404], [-6.294, 0.891, 4.405], [-0.001, 0.001, 4.403], [-3.779, 0.894, 4.407], [-1.261, 0.89, 4.405], [-2.516, 3.562, 4.404], [-3.776, 4.45, 4.404], [-2.522, 0.002, 4.405], [-1.258, 4.454, 4.406], [-6.295, 4.452, 4.406], [-0.0, 3.562, 4.404], [-5.036, 3.562, 4.404], [-5.037, 6.234, 5.662], [-3.778, 5.342, 5.66], [-1.257, 5.343, 5.663], [-7.551, 6.235, 5.661], [-3.774, 1.78, 5.666], [-6.294, 1.783, 5.66], [-1.26, 1.783, 5.66], [-6.295, 5.341, 5.662], [-2.518, 2.676, 5.663], [-0.001, 2.674, 5.662], [-2.518, 6.232, 5.661], [-5.032, 2.672, 5.661], [-5.032, 3.564, 6.92], [-6.291, 4.448, 6.919], [-3.775, 0.882, 6.919], [-1.258, 4.451, 6.92], [-3.775, 4.451, 6.919], [0.001, 0.005, 6.919], [-2.517, 3.567, 6.922], [-5.035, 7.122, 6.922], [-1.258, 0.888, 6.916], [-2.515, -0.0, 6.922], [-6.293, 0.887, 6.915], [-7.552, 3.567, 6.919], [-5.034, 2.65, 8.147], [-3.775, 1.797, 8.144], [-6.292, 5.362, 8.146], [0.001, 6.214, 8.145], [-2.517, 2.652, 8.146], [-2.516, 6.214, 8.154], [-1.258, 5.36, 8.151], [-5.034, 6.215, 8.154], [-1.259, 1.799, 8.146], [0.002, 2.651, 8.144], [-6.293, 1.796, 8.146], [-3.775, 5.36, 8.152], [-5.033, 3.247, 9.062], [-3.775, 1.192, 9.053], [-2.517, 3.255, 9.055], [-6.289, 4.756, 9.055], [-7.553, 6.818, 9.055], [-2.518, 6.809, 9.072], [-5.037, 6.817, 9.065], [-1.256, 4.757, 9.062], [-1.262, 1.2, 9.06], [-6.29, 1.196, 9.058], [0.001, 3.25, 9.057], [-3.771, 4.766, 9.07], [-5.39, 2.928, 13.292], [-0.859, 1.506, 13.294], [-3.878, 0.079, 13.289], [-6.902, 5.778, 13.293], [-2.371, 4.354, 13.293], [-6.148, 0.794, 14.718], [-7.659, 3.643, 14.719], [-4.638, 5.067, 14.718], [-3.128, 2.218, 14.718], [-1.616, 6.491, 14.719], [-5.391, 2.93, 16.417], [-0.859, 1.505, 16.417], [-3.88, 0.081, 16.416], [-6.902, 5.778, 16.418], [-2.37, 4.354, 16.417], [-1.612, 6.49, 17.975], [-7.654, 3.641, 17.975], [-6.143, 0.793, 17.975], [-4.633, 5.066, 17.975], [-3.123, 2.217, 17.975], [-2.368, 4.352, 19.558], [-0.857, 1.504, 19.558], [-6.9, 5.777, 19.558], [-5.389, 2.928, 19.558], [-3.878, 0.08, 19.558], [-1.61, 6.488, 21.146], [-7.653, 3.64, 21.146], [-6.142, 0.791, 21.146], [-4.631, 5.064, 21.146], [-3.121, 2.215, 21.146]]}, "structure_relaxed_in_r2scan": {"lattice_angstrom": [[0.0, 7.121, 0.0], [-7.553, 0.0, 0.0], [-1.766, -2.052, 36.718]], "species": ["Sc", "Sc", "Sc", "Sc", "Sc", "Ir", "Ir", "Ir", "Ir", "Ir", "Sc", "Sc", "Sc", "Sc", "Sc", "H", "H", "H", "H", "H", "H", "H", "H", "H", "H", "H", "H", "C", "C", "C", "C", "C", "C", "C", "C", "C", "C", "C", "C", "C", "C", "C", "C", "C", "C", "C", "C", "C", "C", "C", "C", "C", "C", "C", "C", "C", "C", "C", "C", "C", "C", "C", "C", "C", "C", "C", "C", "C", "C", "C", "C", "C", "C", "C", "C", "C", "C", "C", "C", "C", "C", "C", "C", "C", "C", "C", "C", "C", "C", "C", "C", "C", "C", "C", "C", "C", "C", "C", "C", "C", "C", "C", "C", "C", "C", "C", "C", "C", "C", "C", "C", "C", "C", "C", "C", "C", "C", "C", "C", "C", "C", "C", "C", "C", "C", "C", "C", "C", "C", "C", "C", "C", "C", "C", "C", "C", "C", "C", "C", "C", "C", "C", "C", "C", "C", "C", "C", "C", "C", "C", "C", "C", "C", "C", "C", "C", "C", "C", "C", "C", "C", "C", "C", "C", "C", "C", "C", "C", "C", "C", "C", "C", "C", "C", "C", "C", "C", "C", "C", "C", "C", "C", "C", "H", "H", "H", "H", "H", "H", "H", "H", "H", "H", "H", "H", "Sc", "Sc", "Sc", "Sc", "Sc", "Ir", "Ir", "Ir", "Ir", "Ir", "Sc", "Sc", "Sc", "Sc", "Sc", "Ir", "Ir", "Ir", "Ir", "Ir", "Sc", "Sc", "Sc", "Sc", "Sc", "Ir", "Ir", "Ir", "Ir", "Ir"], "cartesian_positions_angstrom": [[-6.648, 3.556, -14.019], [-5.138, 0.708, -14.019], [-3.627, 4.981, -14.018], [-2.116, 2.133, -14.018], [-0.606, 6.405, -14.019], [-7.404, 1.42, -12.325], [-5.893, 5.693, -12.325], [-4.382, 2.845, -12.324], [-2.87, -0.003, -12.324], [-1.361, 4.268, -12.323], [-6.648, 3.556, -10.935], [-5.138, 0.708, -10.935], [-3.628, 4.982, -10.933], [-0.604, 6.405, -10.933], [-2.116, 2.132, -10.93], [-1.264, 4.766, -7.821], [-5.046, 6.806, -7.82], [-6.304, 1.21, -7.82], [-0.006, 3.25, -7.821], [-6.288, 4.768, -7.82], [-3.781, 1.202, -7.821], [-2.514, 6.808, -7.818], [-5.037, 3.238, -7.822], [-7.548, 6.801, -7.825], [-2.519, 3.241, -7.826], [-1.251, 1.204, -7.821], [-3.781, 4.767, -7.821], [-1.262, 5.357, -6.9], [-5.042, 6.214, -6.897], [-7.555, 6.21, -6.9], [-0.004, 2.654, -6.899], [-2.52, 2.65, -6.901], [-6.295, 5.357, -6.896], [-3.781, 1.797, -6.899], [-6.298, 1.802, -6.897], [-2.514, 6.216, -6.899], [-5.037, 2.652, -6.898], [-3.778, 5.365, -6.898], [-1.259, 1.798, -6.9], [-1.26, 4.448, -5.671], [-3.777, 0.887, -5.667], [-3.777, 4.448, -5.671], [-2.519, 3.562, -5.671], [-5.036, 0.004, -5.667], [-0.0, 3.566, -5.668], [-1.259, 0.889, -5.669], [-6.294, 0.89, -5.668], [-6.295, 4.446, -5.667], [-7.553, 0.005, -5.672], [-5.036, 3.562, -5.668], [-2.517, 0.004, -5.668], [-6.295, 1.783, -4.404], [-1.258, 1.782, -4.403], [-3.775, 1.781, -4.402], [-5.038, 6.23, -4.403], [-1.26, 5.34, -4.405], [-7.553, 2.671, -4.404], [-0.001, 6.23, -4.407], [-6.296, 5.342, -4.405], [-3.778, 5.343, -4.405], [-5.034, 2.669, -4.403], [-2.518, 6.231, -4.403], [-2.516, 2.671, -4.405], [0.0, 0.0, -3.147], [-1.259, 4.451, -3.147], [0.0, 3.561, -3.147], [-1.259, 0.89, -3.147], [-5.036, 0.0, -3.147], [-6.294, 4.451, -3.147], [-5.036, 3.561, -3.147], [-6.294, 0.89, -3.147], [-2.518, 0.0, -3.147], [-3.777, 4.451, -3.147], [-2.518, 3.561, -3.147], [-3.777, 0.89, -3.147], [-6.294, 1.78, -1.888], [0.0, 6.231, -1.888], [-6.294, 5.341, -1.888], [0.0, 2.67, -1.888], [-3.777, 1.78, -1.888], [-5.036, 6.231, -1.888], [-3.777, 5.341, -1.888], [-5.036, 2.67, -1.888], [-1.259, 1.78, -1.888], [-2.518, 6.231, -1.888], [-1.259, 5.341, -1.888], [-2.518, 2.67, -1.888], [-5.036, 3.561, -0.629], [-6.294, 0.89, -0.629], [-5.036, 0.0, -0.629], [-6.294, 4.451, -0.629], [-2.518, 3.561, -0.629], [-3.777, 0.89, -0.629], [-2.518, 0.0, -0.629], [-3.777, 4.451, -0.629], [0.0, 3.561, -0.629], [-1.259, 0.89, -0.629], [0.0, 0.0, -0.629], [-1.259, 4.451, -0.629], [-3.777, 5.341, 0.629], [-5.036, 2.67, 0.629], [-3.777, 1.78, 0.629], [-5.036, 6.231, 0.629], [-1.259, 5.341, 0.629], [-2.518, 2.67, 0.629], [-1.259, 1.78, 0.629], [-2.518, 6.231, 0.629], [-6.294, 5.341, 0.629], [-7.553, 2.67, 0.629], [-6.294, 1.78, 0.629], [-7.553, 6.231, 0.629], [-2.518, 0.0, 1.888], [-3.777, 4.451, 1.888], [-2.518, 3.561, 1.888], [-3.777, 0.89, 1.888], [0.0, 0.0, 1.888], [-1.259, 4.451, 1.888], [0.0, 3.561, 1.888], [-1.259, 0.89, 1.888], [-5.036, 0.0, 1.888], [-6.294, 4.451, 1.888], [-5.036, 3.561, 1.888], [-6.294, 0.89, 1.888], [-1.259, 1.78, 3.147], [-2.518, 6.231, 3.147], [-1.259, 5.341, 3.147], [-2.518, 2.67, 3.147], [-6.294, 1.78, 3.147], [-7.553, 6.231, 3.147], [-6.294, 5.341, 3.147], [-7.553, 2.67, 3.147], [-3.777, 1.78, 3.147], [-5.036, 6.231, 3.147], [-3.777, 5.341, 3.147], [-5.036, 2.67, 3.147], [-5.037, -0.0, 4.407], [-6.295, 0.89, 4.405], [-0.002, 0.002, 4.406], [-3.78, 0.892, 4.407], [-1.262, 0.891, 4.408], [-2.518, 3.558, 4.406], [-3.777, 4.449, 4.407], [-2.522, 0.0, 4.405], [-1.261, 4.449, 4.404], [-6.299, 4.451, 4.406], [-0.003, 3.56, 4.406], [-5.039, 3.562, 4.406], [-5.039, 6.23, 5.665], [-3.781, 5.34, 5.666], [-1.262, 5.34, 5.662], [-7.558, 6.232, 5.665], [-3.779, 1.781, 5.666], [-6.296, 1.779, 5.665], [-1.262, 1.782, 5.669], [-6.299, 5.341, 5.666], [-2.522, 2.671, 5.666], [-0.002, 2.669, 5.665], [-2.522, 6.23, 5.665], [-5.038, 2.67, 5.665], [-5.041, 3.564, 6.93], [-6.299, 4.448, 6.93], [-3.781, 0.886, 6.931], [-1.265, 4.449, 6.929], [-3.784, 4.45, 6.933], [-0.008, 0.003, 6.929], [-2.524, 3.565, 6.929], [-5.04, 7.124, 6.931], [-1.267, 0.886, 6.931], [-2.523, 0.001, 6.929], [-6.3, 0.884, 6.93], [-7.56, 3.567, 6.929], [-5.04, 2.652, 8.158], [-3.783, 1.798, 8.159], [-6.299, 5.357, 8.161], [-0.003, 6.211, 8.158], [-2.523, 2.651, 8.159], [-2.523, 6.211, 8.158], [-1.263, 5.361, 8.156], [-5.041, 6.211, 8.161], [-1.262, 1.8, 8.157], [-0.004, 2.654, 8.159], [-6.3, 1.796, 8.161], [-3.782, 5.362, 8.161], [-5.033, 3.254, 9.07], [-3.78, 1.198, 9.071], [-2.526, 3.249, 9.073], [-6.295, 4.756, 9.072], [-7.561, 6.812, 9.07], [-2.515, 6.81, 9.068], [-5.044, 6.807, 9.078], [-1.26, 4.767, 9.074], [-1.263, 1.199, 9.069], [-6.305, 1.202, 9.078], [0.0, 3.25, 9.075], [-3.783, 4.768, 9.077], [-5.395, 2.929, 13.278], [-0.864, 1.505, 13.278], [-3.886, 0.081, 13.282], [-6.906, 5.778, 13.28], [-2.376, 4.355, 13.272], [-6.15, 0.793, 14.696], [-7.661, 3.641, 14.693], [-4.639, 5.065, 14.696], [-3.128, 2.218, 14.694], [-1.618, 6.489, 14.694], [-5.394, 2.929, 16.383], [-0.862, 1.505, 16.383], [-3.883, 0.081, 16.384], [-6.904, 5.777, 16.383], [-2.372, 4.353, 16.382], [-1.617, 6.489, 17.95], [-7.659, 3.641, 17.95], [-6.149, 0.792, 17.95], [-4.638, 5.065, 17.95], [-3.127, 2.217, 17.95], [-2.371, 4.353, 19.543], [-0.861, 1.504, 19.543], [-6.903, 5.777, 19.543], [-5.393, 2.929, 19.543], [-3.882, 0.08, 19.543], [-1.616, 6.489, 21.146], [-7.658, 3.641, 21.146], [-6.148, 0.792, 21.146], [-4.637, 5.065, 21.146], [-3.127, 2.216, 21.146]]}}, {"contact_face": "(110)", "contact_strains_percent": [-4.0, -4.0], "area_angstrom2": 26.9, "formula": "C84H12Ir12Sc12", "electron_barrier_eV": 4.94, "hole_barrier_eV": 0.35, "interface_energy_J_per_m2": 1.09, "rough_electron_barriers_at_the_semiconductors_upper_and_lower_faces_from_the_field_in_its_middle_eV": [4.88, 5.01], "k_mesh": [6, 4, 1], "largest_force_eV_per_angstrom": 0.311, "relaxation_settled": true, "thickest_mixed_layer_angstrom": 0.0, "contact_atoms": 24, "contact_atoms_over_3.6_angstrom_from_the_semiconductors": 24, "structure_from_the_learned_potential": {"lattice_angstrom": [[2.518, 3.561, 0.0], [-5.035, 3.561, 0.0], [1.148, 1.465, 35.654]], "species": ["Sc", "Sc", "Ir", "Ir", "Ir", "Ir", "Sc", "Sc", "H", "H", "H", "H", "H", "H", "C", "C", "C", "C", "C", "C", "C", "C", "C", "C", "C", "C", "C", "C", "C", "C", "C", "C", "C", "C", "C", "C", "C", "C", "C", "C", "C", "C", "C", "C", "C", "C", "C", "C", "C", "C", "C", "C", "C", "C", "C", "C", "C", "C", "C", "C", "C", "C", "C", "C", "C", "C", "C", "C", "C", "C", "C", "C", "C", "C", "C", "C", "C", "C", "C", "C", "C", "C", "C", "C", "C", "C", "C", "C", "C", "C", "C", "C", "C", "C", "C", "C", "C", "C", "H", "H", "H", "H", "H", "H", "Sc", "Sc", "Ir", "Ir", "Ir", "Ir", "Sc", "Sc", "Ir", "Ir", "Sc", "Sc", "Ir", "Ir", "Sc", "Sc"], "cartesian_positions_angstrom": [[-1.214, 5.96, -13.036], [1.304, 4.179, -13.032], [-1.214, 3.29, -13.023], [-3.732, 5.071, -13.023], [0.044, 5.061, -10.854], [-2.477, 6.848, -10.85], [-2.472, 4.178, -10.551], [0.044, 2.397, -10.526], [-2.51, 6.796, -7.828], [-1.246, 4.786, -7.818], [-2.515, 3.258, -7.808], [-1.254, 1.204, -7.822], [0.007, 3.276, -7.803], [-3.785, 4.752, -7.813], [-1.257, 1.798, -6.901], [0.002, 2.648, -6.897], [-2.514, 6.214, -6.898], [-2.512, 2.656, -6.89], [1.263, 1.8, -6.896], [-1.254, 5.37, -6.889], [-3.779, 4.446, -5.667], [1.26, 4.451, -5.667], [0.003, 3.566, -5.666], [-0.003, 0.001, -5.664], [-2.515, 3.568, -5.66], [-1.256, 4.45, -5.667], [-1.252, 1.777, -4.403], [1.26, 1.775, -4.402], [-2.517, 6.229, -4.403], [0.004, 2.671, -4.403], [-2.514, 2.667, -4.4], [-1.257, 5.337, -4.404], [-2.518, 3.561, -3.147], [-1.259, 4.451, -3.147], [-2.518, 7.121, -3.147], [-3.777, 4.451, -3.147], [0.0, 3.561, -3.147], [-1.259, 0.89, -3.147], [-1.259, 5.341, -1.888], [-2.518, 2.67, -1.888], [-3.777, 5.341, -1.888], [-2.518, 6.231, -1.888], [-1.259, 1.78, -1.888], [0.0, 2.67, -1.888], [-2.518, 3.561, -0.629], [-1.259, 4.451, -0.629], [-2.518, 7.121, -0.629], [-3.777, 4.451, -0.629], [0.0, 3.561, -0.629], [1.259, 4.451, -0.629], [-1.259, 5.341, 0.629], [-2.518, 2.67, 0.629], [-3.777, 5.341, 0.629], [-2.518, 6.231, 0.629], [-1.259, 1.78, 0.629], [0.0, 2.67, 0.629], [-2.518, 3.561, 1.888], [-1.259, 4.451, 1.888], [-2.518, 7.121, 1.888], [-3.777, 4.451, 1.888], [0.0, 3.561, 1.888], [1.259, 4.451, 1.888], [-1.259, 5.341, 3.147], [-2.518, 2.67, 3.147], [-3.777, 5.341, 3.147], [-2.518, 6.231, 3.147], [-1.259, 1.78, 3.147], [0.0, 2.67, 3.147], [-1.26, 4.449, 4.397], [-2.519, 3.559, 4.404], [0.001, 3.562, 4.402], [-3.777, 4.449, 4.398], [0.0, -0.0, 4.402], [1.26, 4.452, 4.403], [-2.518, 2.666, 5.661], [1.259, 1.777, 5.657], [-1.259, 5.339, 5.654], [0.0, 2.668, 5.658], [-2.518, 6.228, 5.66], [-1.259, 1.779, 5.662], [-3.78, 4.445, 6.918], [-2.517, 3.557, 6.923], [1.261, 4.446, 6.917], [-2.519, 7.114, 6.922], [0.001, 3.557, 6.919], [-1.259, 4.447, 6.916], [1.259, 1.778, 8.181], [-1.256, 1.776, 8.18], [-2.515, 6.222, 8.182], [-2.517, 2.658, 8.179], [-1.257, 5.336, 8.179], [0.001, 2.664, 8.177], [-2.513, 3.572, 9.406], [-3.774, 4.421, 9.404], [0.002, 0.01, 9.415], [-1.26, 4.424, 9.406], [-0.0, 3.576, 9.405], [1.262, 4.426, 9.411], [-2.521, 2.956, 10.32], [-3.765, 5.034, 10.317], [-1.258, 5.021, 10.325], [0.001, 2.988, 10.332], [-2.51, 6.547, 10.341], [-1.258, 1.456, 10.335], [-2.568, 3.878, 13.052], [-0.051, 2.099, 13.068], [-2.567, 6.547, 13.368], [-0.051, 4.773, 13.373], [-3.83, 4.767, 15.541], [-1.313, 2.987, 15.541], [-1.314, 5.656, 15.552], [1.206, 3.875, 15.555], [-0.058, 4.764, 17.944], [-2.575, 6.544, 17.944], [-2.576, 3.872, 17.892], [-0.058, 2.092, 17.892], [-1.321, 2.979, 20.229], [-3.839, 4.759, 20.229], [-1.321, 5.648, 20.283], [1.197, 3.868, 20.283]]}, "structure_relaxed_in_r2scan": {"lattice_angstrom": [[2.518, 3.561, 0.0], [-5.035, 3.561, 0.0], [1.148, 1.468, 35.644]], "species": ["Sc", "Sc", "Ir", "Ir", "Ir", "Ir", "Sc", "Sc", "H", "H", "H", "H", "H", "H", "C", "C", "C", "C", "C", "C", "C", "C", "C", "C", "C", "C", "C", "C", "C", "C", "C", "C", "C", "C", "C", "C", "C", "C", "C", "C", "C", "C", "C", "C", "C", "C", "C", "C", "C", "C", "C", "C", "C", "C", "C", "C", "C", "C", "C", "C", "C", "C", "C", "C", "C", "C", "C", "C", "C", "C", "C", "C", "C", "C", "C", "C", "C", "C", "C", "C", "C", "C", "C", "C", "C", "C", "C", "C", "C", "C", "C", "C", "C", "C", "C", "C", "C", "C", "H", "H", "H", "H", "H", "H", "Sc", "Sc", "Ir", "Ir", "Ir", "Ir", "Sc", "Sc", "Ir", "Ir", "Sc", "Sc", "Ir", "Ir", "Sc", "Sc"], "cartesian_positions_angstrom": [[-1.218, 5.96, -13.028], [1.3, 4.18, -13.024], [-1.217, 3.289, -13.061], [-3.737, 5.071, -13.061], [0.038, 5.065, -10.863], [-2.479, 6.846, -10.86], [-2.478, 4.177, -10.627], [0.04, 2.396, -10.604], [-2.516, 6.795, -7.826], [-1.242, 4.778, -7.825], [-2.522, 3.231, -7.823], [-1.272, 1.211, -7.823], [0.001, 3.252, -7.818], [-3.772, 4.77, -7.827], [-1.26, 1.798, -6.899], [0.0, 2.652, -6.898], [-2.516, 6.214, -6.898], [-2.517, 2.65, -6.894], [1.261, 1.801, -6.903], [-1.258, 5.359, -6.898], [-3.777, 4.457, -5.669], [1.262, 4.449, -5.666], [0.001, 3.566, -5.668], [0.004, 0.007, -5.67], [-2.521, 3.568, -5.668], [-1.259, 4.449, -5.666], [-1.256, 1.78, -4.404], [1.261, 1.781, -4.403], [-2.52, 6.236, -4.408], [0.003, 2.673, -4.407], [-2.515, 2.672, -4.406], [-1.26, 5.344, -4.404], [-2.518, 3.561, -3.147], [-1.259, 4.451, -3.147], [-2.518, 7.121, -3.147], [-3.777, 4.451, -3.147], [0.0, 3.561, -3.147], [-1.259, 0.89, -3.147], [-1.259, 5.341, -1.888], [-2.518, 2.67, -1.888], [-3.777, 5.341, -1.888], [-2.518, 6.231, -1.888], [-1.259, 1.78, -1.888], [0.0, 2.67, -1.888], [-2.518, 3.561, -0.629], [-1.259, 4.451, -0.629], [-2.518, 7.121, -0.629], [-3.777, 4.451, -0.629], [0.0, 3.561, -0.629], [1.259, 4.451, -0.629], [-1.259, 5.341, 0.629], [-2.518, 2.67, 0.629], [-3.777, 5.341, 0.629], [-2.518, 6.231, 0.629], [-1.259, 1.78, 0.629], [0.0, 2.67, 0.629], [-2.518, 3.561, 1.888], [-1.259, 4.451, 1.888], [-2.518, 7.121, 1.888], [-3.777, 4.451, 1.888], [0.0, 3.561, 1.888], [1.259, 4.451, 1.888], [-1.259, 5.341, 3.147], [-2.518, 2.67, 3.147], [-3.777, 5.341, 3.147], [-2.518, 6.231, 3.147], [-1.259, 1.78, 3.147], [0.0, 2.67, 3.147], [-1.259, 4.452, 4.408], [-2.519, 3.562, 4.403], [0.002, 3.562, 4.404], [-3.778, 4.452, 4.408], [-0.001, -0.001, 4.407], [1.26, 4.454, 4.408], [-2.519, 2.674, 5.664], [1.259, 1.784, 5.666], [-1.26, 5.345, 5.665], [0.003, 2.676, 5.666], [-2.518, 6.234, 5.668], [-1.257, 1.787, 5.665], [-3.776, 4.455, 6.926], [-2.516, 3.565, 6.922], [1.26, 4.453, 6.921], [-2.516, 7.122, 6.93], [-0.001, 3.564, 6.925], [-1.257, 4.456, 6.924], [1.258, 1.781, 8.194], [-1.258, 1.783, 8.184], [-2.52, 6.229, 8.193], [-2.514, 2.672, 8.187], [-1.257, 5.349, 8.186], [0.001, 2.668, 8.185], [-2.519, 3.581, 9.424], [-3.777, 4.436, 9.428], [-0.001, 0.025, 9.42], [-1.259, 4.439, 9.42], [0.002, 3.588, 9.408], [1.259, 4.437, 9.414], [-2.522, 2.978, 10.342], [-3.78, 5.031, 10.35], [-1.246, 5.025, 10.344], [0.007, 3.0, 10.332], [-2.516, 6.563, 10.347], [-1.275, 1.456, 10.343], [-2.581, 3.881, 13.129], [-0.062, 2.1, 13.154], [-2.58, 6.551, 13.385], [-0.062, 4.773, 13.388], [-3.839, 4.767, 15.587], [-1.324, 2.988, 15.587], [-1.323, 5.658, 15.55], [1.195, 3.877, 15.554], [-0.066, 4.764, 17.936], [-2.583, 6.544, 17.937], [-2.583, 3.874, 17.901], [-0.065, 2.094, 17.901], [-1.326, 2.981, 20.233], [-3.844, 4.761, 20.233], [-1.326, 5.651, 20.269], [1.192, 3.871, 20.268]]}}], "notes_on_the_results": {"notes": ["at hole barriers under 0.59 eV the Fermi level is inside r²SCAN's own valence band, whose holes may hold the barrier up", "the search could add or remove atoms at the chemical potentials given, as if from a reservoir, and the interface energy includes what that gained; had the two crystals been their only source, with pure elements left over, the same cells would give 1.40 J/m², or less if those elements reacted in turn"]}, "run_times": ["structure search with the learned potential PET-MAD, 2 runs (120 to 225 atoms): 613 to 2,037 s each on 16 vCPUs (AMD EPYC, Intel Xeon).", "r²SCAN relaxation in our DFT code, 2 runs (120 to 225 atoms): 165 to 386 s each on 16 vCPUs (Intel Xeon).", "r²SCAN single point in our DFT code, 2 runs (120 to 225 atoms): 107 to 401 s each on 16 vCPUs (AMD EPYC)."]}